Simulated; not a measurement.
{"material": "amorphous SiO₂/largely crystalline HfO₂ with an oxide layer of 75% Al and 25% Ga", "family": "dipole layers between amorphous silica and largely crystalline hafnia", "design": {"dopant": "Ga", "codopant": "Al", "share": 75}, "added_cations_1e14_per_cm2": {"Al": 5.44, "Ga": 1.81}, "method": "Learned potentials made this structure. NEP89 quenched the two films, and PET-MAD relaxed them, and then, with every mass set to 25 u, melted the middle of the stack at 5000 K, held it at 3200 K for 4.5 ps, cooled it to 1400 K in 9 ps and then to 100 K, and relaxed it. r²SCAN at 500 eV (PAW, Γ point, dipole correction) then relaxed it for up to 12 steps, towards 0.12 eV/Å. Atoms tagged 0 stayed where the potentials put them, and those tagged 2 moved as one body. The undoped stacks' and crystalline oxides' values were calculated beforehand in the DFT code, with the same PAW files. A threshold shift is the vacuum step of a blank, which is the same stack with a layer of HfO₂, less this stack's.", "check_against_measurements": "This method missed its check: for six elements, differences between mean shifts were 0.32 V off, where 0.25 was allowed and predicting no change gives 0.44. That supports a large change's direction, and not its size. The other quantities are unchecked. Measured with Al alone, in other stacks: +40 mV for each 10¹⁴/cm² (Suarez-Segovia et al., IEEE Electron Device Letters), and +0.12 V for 0.56 nm of its oxide (Zheng et al., IEEE Transactions on Electron Devices, 2022). No measured shift was compared for Ga.", "limits": "There is no silicon channel, gate metal or fixed charge, and the layer was put at the interface by hand. The potentials have no explicit long-range electrostatics. PET-MAD's energies favour large dipoles more than r²SCAN's do, so it probably exaggerates differences between layers. The slab's free faces can set its gap. The melt's height is fixed by an assumed volume for each oxide, which the added thickness mostly repeats.", "note": "This is one small glass. Its step scatters from glass to glass by 0.6 to 1.2 V, depending on the layer, so only the mean of many is a prediction. A state's shares are as the DFT code divides it among the atoms, and another division would give other shares.", "zero_of_the_shifts": "The blank only adds HfO₂ to HfO₂, which should shift nothing, yet its vacuum step lies 0.26 ± 0.05 V from that of the stack with no layer, for an unknown cause. So the zero of these shifts is unsure by about that much, and those from the blank were mostly more negative than the measured ones.", "threshold_shift_of_all_cells_V": {"mean": 0.193, "standard_error": 0.076, "cells": 128, "mean_from_the_stack_with_no_layer": 0.458}, "r2SCAN": {"vacuum_step_hafnia_less_silica_eV": 0.329, "slab_gap_eV": 4.383, "highest_filled_state_shares": {"Si": 0.0, "O": 0.94, "Hf": 0.05, "Al": 0.0, "Ga": 0.0}, "lowest_empty_state_shares": {"Si": 0.07, "O": 0.57, "Hf": 0.23, "Al": 0.04, "Ga": 0.1}, "threshold_shift_V": -0.725, "largest_force_left_eV_per_angstrom": 0.083, "dopants": {"Al": {"effective_coordination_number": 4.1, "oxygen_bond_angstrom": 1.768, "share_of_its_oxygens_on_Si": 0.29, "share_of_its_oxygens_on_Hf": 0.81}, "Ga": {"effective_coordination_number": 3.83, "oxygen_bond_angstrom": 1.842, "share_of_its_oxygens_on_Si": 0.62, "share_of_its_oxygens_on_Hf": 0.5}}, "Si_O_Si_bridges": 40, "oxygens_on_one_Si": 16, "O_O_bonds": 0}, "structure_from_the_learned_potentials": {"cell_angstrom": [10.5, 10.5, 29.0], "elements": "Si O O Si Si Si Si O O Si Si O Si O O O O O O Si O O Si O O O O Si O Si O Si O O O O O O Si O O O Si O Si O Si Si O Si O Si Si O O Si O O O O O O O Si O Si O O O O O O O O O O Hf O O O O O O Hf Hf O Hf Hf Hf Hf O Hf O O Hf Hf Hf O O O O O O Hf Hf O O O O O O O Hf O O Hf O O O O O Hf O Hf O O O O O O O Hf O Hf O Hf Hf O O O Hf O Hf Hf Al O O Ga O Al Al O O Al O Al O Al O O Ga O O O", "tags": "11100111110010101000110110011010100010101011100001110010100110110111010111121121121111111211121121112122112111212211122121112212122112112111221111111111111111111111", "positions_angstrom": [[6.264, 6.224, 13.208], [4.734, 5.238, 10.044], [6.715, 7.382, 12.173], [3.596, 3.694, 6.454], [5.059, 10.08, 8.274], [10.136, 6.017, 12.18], [3.633, 6.096, 10.896], [8.661, 1.112, 11.539], [7.099, 5.925, 14.623], [5.752, 0.665, 12.955], [6.963, 6.134, 8.041], [6.933, 4.547, 8.332], [9.356, 10.243, 11.067], [4.485, 0.013, 5.063], [8.663, 3.464, 13.1], [4.47, 0.942, 7.577], [4.457, 1.57, 13.4], [0.477, 1.61, 7.721], [4.698, 9.013, 7.126], [1.615, 8.083, 6.912], [4.124, 7.613, 11.122], [10.327, 5.867, 9.143], [4.222, 6.594, 6.407], [0.384, 4.745, 11.429], [8.037, 3.481, 10.6], [10.227, 4.294, 7.063], [6.672, 10.283, 8.44], [4.072, 9.243, 11.141], [3.331, 10.075, 14.907], [5.058, 1.201, 6.06], [0.664, 10.287, 15.214], [3.952, 9.093, 5.662], [10.092, 10.462, 9.636], [4.401, 7.62, 5.126], [2.312, 8.982, 5.703], [0.42, 6.954, 6.84], [2.633, 9.662, 11.722], [8.428, 6.353, 7.338], [4.438, 3.684, 9.546], [5.656, 6.439, 7.149], [10.341, 10.052, 12.538], [4.059, 3.789, 8.001], [8.034, 2.569, 11.941], [3.607, 3.091, 10.804], [7.231, 3.255, 9.229], [4.502, 2.638, 5.61], [7.608, 0.792, 7.541], [0.862, 3.185, 7.538], [8.03, 2.126, 8.413], [7.746, 7.411, 10.901], [4.538, 7.166, 17.936], [0.977, 5.036, 9.936], [9.959, 5.845, 7.579], [2.048, 3.235, 6.438], [8.426, 8.92, 10.939], [10.395, 0.1, 7.974], [7.062, 7.043, 9.449], [1.39, 3.783, 8.964], [3.802, 5.15, 5.805], [4.292, 9.744, 9.623], [5.275, 9.988, 11.962], [8.996, 0.065, 7.112], [2.073, 3.563, 16.845], [2.01, 9.312, 15.293], [0.916, 9.347, 7.713], [9.842, 10.351, 14.219], [5.758, 2.732, 9.621], [4.932, 6.778, 13.974], [6.688, 1.162, 6.225], [2.276, 5.992, 10.049], [2.917, 7.122, 7.321], [8.765, 6.251, 11.346], [2.389, 0.262, 17.544], [1.314, 8.594, 19.248], [5.122, 9.951, 18.065], [6.764, 0.282, 23.937], [8.594, 4.485, 14.84], [4.221, 4.087, 14.413], [8.694, 6.058, 22.297], [1.249, 3.764, 19.346], [4.424, 1.91, 16.22], [9.958, 4.018, 21.555], [6.59, 1.642, 18.965], [0.557, 9.836, 17.97], [5.602, 6.713, 16.11], [5.099, 4.648, 16.915], [7.073, 10.156, 18.772], [5.689, 5.838, 19.183], [0.184, 2.356, 20.511], [5.291, 5.859, 22.806], [9.346, 5.793, 16.424], [5.641, 2.334, 20.931], [3.783, 5.106, 19.222], [3.604, 9.45, 22.765], [8.702, 7.159, 18.224], [10.354, 5.919, 20.984], [7.63, 7.637, 21.59], [9.3, 7.588, 20.193], [3.996, 2.455, 19.679], [6.576, 8.359, 16.164], [6.676, 4.86, 23.78], [1.566, 8.137, 14.212], [0.396, 7.559, 22.06], [5.524, 9.901, 22.746], [3.398, 8.669, 18.779], [7.017, 8.215, 19.511], [7.438, 2.725, 21.847], [6.198, 6.233, 21.052], [6.558, 4.058, 19.539], [3.65, 7.716, 20.451], [2.015, 2.522, 21.681], [1.178, 5.935, 17.393], [2.768, 0.593, 21.509], [6.089, 7.929, 22.916], [2.06, 2.22, 14.334], [0.471, 6.8, 15.725], [3.594, 10.387, 19.893], [6.409, 0.314, 21.129], [4.65, 4.145, 21.783], [9.92, 8.223, 17.037], [3.537, 6.59, 23.308], [2.87, 4.075, 20.72], [6.108, 4.798, 12.467], [4.02, 1.13, 18.129], [8.572, 9.316, 22.208], [9.916, 0.85, 21.652], [6.82, 3.052, 15.019], [8.928, 2.446, 23.886], [9.366, 2.749, 19.048], [1.864, 5.684, 21.274], [4.484, 1.336, 22.333], [10.416, 4.155, 17.707], [8.252, 3.345, 16.989], [8.206, 0.974, 22.767], [0.556, 7.284, 11.804], [10.25, 9.399, 20.925], [8.33, 4.101, 22.981], [9.564, 5.495, 19.025], [0.857, 0.633, 19.641], [9.141, 9.915, 18.984], [2.487, 7.717, 22.064], [1.482, 9.648, 21.812], [3.065, 5.202, 17.361], [4.634, 3.479, 12.488], [1.465, 3.574, 15.14], [9.118, 1.232, 14.547], [3.429, 5.358, 12.357], [7.953, 1.818, 15.854], [6.522, 0.102, 14.207], [7.381, 9.604, 15.343], [5.246, 3.402, 15.701], [1.704, 5.283, 14.646], [9.82, 5.905, 13.796], [3.408, 1.306, 14.811], [7.622, 0.246, 16.758], [3.396, 5.736, 14.167], [10.289, 3.585, 15.644], [7.666, 3.049, 18.653], [3.535, 6.438, 15.83], [8.873, 9.117, 14.544], [1.305, 8.73, 12.444], [7.01, 6.203, 17.692], [6.46, 2.035, 12.251], [1.894, 8.473, 16.674]]}, "structure_after_r2SCAN": {"cell_angstrom": [10.5, 10.5, 29.0], "elements": "Si O O Si Si Si Si O O Si Si O Si O O O O O O Si O O Si O O O O Si O Si O Si O O O O O O Si O O O Si O Si O Si Si O Si O Si Si O O Si O O O O O O O Si O Si O O O O O O O O O O Hf O O O O O O Hf Hf O Hf Hf Hf Hf O Hf O O Hf Hf Hf O O O O O O Hf Hf O O O O O O O Hf O O Hf O O O O O Hf O Hf O O O O O O O Hf O Hf O Hf Hf O O O Hf O Hf Hf Al O O Ga O Al Al O O Al O Al O Al O O Ga O O O", "tags": "11100111110010101000110110011010100010101011100001110010100110110111010111121121121111111211121121112122112111212211122121112212122112112111221111111111111111111111", "positions_angstrom": [[6.219, 6.136, 13.109], [4.718, 5.198, 10.001], [6.695, 7.332, 12.13], [3.596, 3.694, 6.454], [5.059, 10.08, 8.274], [10.096, 5.962, 12.142], [3.613, 6.06, 10.828], [8.635, 1.035, 11.491], [7.038, 5.823, 14.514], [5.724, 0.593, 12.868], [6.963, 6.134, 8.041], [6.933, 4.547, 8.332], [9.358, 10.184, 11.034], [4.485, 0.013, 5.063], [8.645, 3.356, 13.058], [4.47, 0.942, 7.577], [4.398, 1.46, 13.271], [0.477, 1.61, 7.721], [4.698, 9.013, 7.126], [1.615, 8.083, 6.912], [4.137, 7.563, 11.052], [10.308, 5.861, 9.141], [4.222, 6.594, 6.407], [0.385, 4.706, 11.404], [8.048, 3.44, 10.582], [10.227, 4.294, 7.063], [6.672, 10.283, 8.44], [4.058, 9.183, 11.095], [3.24, 9.93, 14.74], [5.058, 1.201, 6.06], [0.57, 10.108, 15.173], [3.952, 9.093, 5.662], [10.101, 10.434, 9.617], [4.401, 7.62, 5.126], [2.312, 8.982, 5.703], [0.42, 6.954, 6.84], [2.623, 9.585, 11.686], [8.428, 6.353, 7.338], [4.427, 3.645, 9.527], [5.656, 6.439, 7.149], [10.343, 9.988, 12.474], [4.059, 3.789, 8.001], [8.017, 2.488, 11.892], [3.558, 3.023, 10.732], [7.226, 3.254, 9.222], [4.502, 2.638, 5.61], [7.608, 0.792, 7.541], [0.862, 3.185, 7.538], [8.03, 2.126, 8.413], [7.74, 7.368, 10.879], [4.421, 6.997, 17.762], [0.968, 5.036, 9.922], [9.959, 5.845, 7.579], [2.048, 3.235, 6.438], [8.43, 8.864, 10.898], [10.395, 0.1, 7.974], [7.042, 7.042, 9.429], [1.39, 3.783, 8.964], [3.802, 5.15, 5.805], [4.253, 9.728, 9.59], [5.29, 9.893, 11.892], [8.996, 0.065, 7.112], [2.032, 3.376, 16.649], [1.952, 9.162, 15.226], [0.916, 9.347, 7.713], [9.788, 10.235, 14.13], [5.759, 2.716, 9.616], [4.872, 6.669, 13.852], [6.688, 1.162, 6.225], [2.252, 6.013, 9.984], [2.917, 7.122, 7.321], [8.725, 6.174, 11.303], [2.207, 0.165, 17.305], [1.137, 8.442, 19.052], [4.948, 9.771, 17.842], [6.589, 0.092, 23.717], [8.449, 4.333, 14.807], [4.114, 3.97, 14.271], [8.519, 5.868, 22.077], [1.096, 3.567, 19.142], [4.318, 1.75, 16.032], [9.783, 3.828, 21.336], [6.412, 1.459, 18.744], [0.4, 9.701, 17.776], [5.503, 6.591, 15.984], [4.99, 4.516, 16.741], [6.889, 9.959, 18.582], [5.529, 5.62, 18.989], [0.013, 2.166, 20.322], [5.117, 5.668, 22.587], [9.197, 5.662, 16.289], [5.468, 2.158, 20.718], [3.616, 4.919, 19.011], [3.43, 9.26, 22.545], [8.559, 7.007, 18.012], [10.176, 5.734, 20.783], [7.456, 7.446, 21.371], [9.126, 7.397, 19.983], [3.822, 2.274, 19.471], [6.575, 8.202, 16.095], [6.502, 4.67, 23.561], [1.492, 8.004, 14.129], [0.222, 7.369, 21.841], [5.349, 9.711, 22.527], [3.229, 8.481, 18.565], [6.85, 8.05, 19.324], [7.263, 2.535, 21.627], [6.042, 6.027, 20.839], [6.411, 3.856, 19.333], [3.474, 7.519, 20.232], [1.841, 2.331, 21.462], [1.046, 5.748, 17.214], [2.594, 0.403, 21.289], [5.915, 7.739, 22.697], [1.933, 2.049, 14.143], [0.328, 6.636, 15.556], [3.411, 10.208, 19.659], [6.235, 0.124, 20.91], [4.475, 3.955, 21.564], [9.827, 8.056, 16.823], [3.363, 6.4, 23.089], [2.702, 3.893, 20.514], [6.072, 4.72, 12.352], [3.857, 0.963, 17.93], [8.398, 9.126, 21.988], [9.742, 0.66, 21.432], [6.659, 2.923, 14.807], [8.754, 2.255, 23.666], [9.201, 2.568, 18.83], [1.69, 5.494, 21.054], [4.31, 1.146, 22.113], [10.302, 3.98, 17.565], [8.068, 3.188, 16.757], [8.031, 0.784, 22.548], [0.488, 7.241, 11.733], [10.078, 9.198, 20.718], [8.156, 3.911, 22.762], [9.414, 5.325, 18.825], [0.693, 0.471, 19.419], [8.976, 9.71, 18.77], [2.313, 7.527, 21.845], [1.308, 9.458, 21.593], [2.933, 5.058, 17.148], [4.61, 3.389, 12.401], [1.369, 3.413, 14.969], [9.083, 1.121, 14.449], [3.37, 5.291, 12.25], [7.754, 1.638, 15.619], [6.495, 0.042, 14.133], [7.324, 9.444, 15.222], [5.113, 3.258, 15.559], [1.636, 5.122, 14.505], [9.763, 5.838, 13.743], [3.29, 1.162, 14.639], [7.526, 0.107, 16.598], [3.303, 5.627, 14.036], [10.213, 3.477, 15.52], [7.505, 2.852, 18.429], [3.439, 6.34, 15.664], [8.791, 9.004, 14.364], [1.287, 8.651, 12.386], [6.878, 6.012, 17.532], [6.435, 1.951, 12.167], [1.874, 8.308, 16.593]]}, "run_times": ["melt and quench of 2 cells with the learned potential PET-MAD, 64 runs (164 atoms): 2,020 to 6,448 s each on 4 vCPUs (AMD EPYC, Intel Xeon).", "r²SCAN relaxation, 128 runs (164 atoms): 102 to 666 s each on 16 vCPUs (AMD EPYC, Intel Xeon).", "HSE06 single point, 4 runs (164 atoms): 408 to 1,128 s each on 16 vCPUs (AMD EPYC, Intel Xeon)."]}